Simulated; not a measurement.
{"subject": "A step of wet etching: the Si–O bond of Si(OH)₃–OSi(OH)₃, attacked in water by H₃O⁺ (hydrolysis), with 1 further water molecule", "context": "The cluster is a free molecule that stands for one site of SiO₂, with no lattice to hold it. The etchant is met in acid baths. Clusters and etchants are crossed systematically, so this needn't be a workable etch, and one step's rate isn't a film's etch rate.", "cluster_smiles": "O[Si](O)(O)[O:2][Si:1](O)(O)O", "etchant_smiles": "[OH3+:3]", "numbered_atoms": "1 is the centre, 2 leaves it, and 3 or an atom like it attacks. Protons on N, O, S and halogens are free to move, so the names are of the starting forms.", "total_charge": 1, "method": {"search": "A learned potential (OrbMol-v2), with a correction for the solvent that we fitted to DFT, searched at random for the complexes, intermediates and saddles, with protons passing directly or by way of the other molecules. It kept only paths on which the named etchant breaks the named bond, though a water may bind the centre too, and which leave the cluster's other bonds whole. So an attack by another of the molecules, on another bond or on a capping group may be faster. Most of that search ran on a quicker network that we taught to copy the potential, which then refined the lowest. All structures are closed shells, so no path by way of radicals, or of the solid's own electrons and holes, was searched.", "structures_and_vibrations": "B3LYP-D4 in PySCF, in a C-PCM continuum of water with SMD's radii (but at least 2 Å for metals), then converged the lowest candidates, followed each saddle downhill to both its ends by relaxations in short steps, and gave the vibrations, by differences of its forces. Its basis is def2-SVP on H to F, and def2-TZVP on heavier atoms without the main groups' f functions, with diffuse functions on N, chalcogens and halogens. Every structure, vibration and energy here is from DFT or beyond. ", "energies": "Final energies are single points by PySCF, in the def2-TZVPD basis with density fitting, in SMD's continuum of water at 25 °C, with SMD18's radii for Br and I and at least 2 Å for each metal. Elements past Kr have def2's scalar-relativistic core potentials, and there is no other relativity, no spin–orbit coupling and no counterpoise correction. The second continuum is C-PCM, with 1.2 times the van der Waals radii (1.32 Å for H, and at least 2.4 Å for metals) and no surface tensions. The values in a vacuum are on the same structures. There most ions with two or more negative charges don't bind their last electrons, which only the basis holds in. CCSD(T) is a composite estimate of its basis limit in a vacuum, with ωB97M-V's solvation energy added: Hartree–Fock in quadruple zeta, MP2's correlation extrapolated from triple and quadruple zeta (both by PySCF), and Psi4's DLPNO-CCSD(T) less its local MP2 in triple zeta, with its normal cut-offs, but for a tight one on pairs and looser ones on triples. The bases are jun-cc-pV(n+d)Z for H, B to F and Al to Cl, cc-pwCVnZ for the d block, and aug-cc-pwCVnZ less its highest diffuse shell for the heavier p block, with core potentials from Cu on. The d block's outer cores and the heavier p block's d shells are correlated, and other cores are frozen. On 14 small reactions of ours, the local approximation was 0.014 eV (0.6% of their mean size) from canonical CCSD(T) on average, and at most 0.04 eV (3%), and bound every complex a little too weakly.", "charges_and_bond_orders": "Charges, Wiberg's bond orders (both in intrinsic atomic orbitals) and frontier levels are ωB97M-V's in SMD. Atoms are numbered by their lines in that point's own structure, and angles are in degrees.", "free_energies": "A free energy adds to each method's energy the zero-point and thermal terms of a rigid rotor and harmonic oscillator, with Grimme's free-rotor entropy for soft modes, at 1 mol/L. Each state is the lowest arrangement that was found for it, with no symmetry number or entropy of conformers, so values are for one bond. Changes of conformer and of hydrogen bonds, the moves of protons away from an intermediate's centre or within the reactants' and products' complexes, and a metal's uptake of water are all taken to be fast.", "barriers_and_rates": "The barrier is the largest rise in free energy along the path, from the separate reactants, their complex, or any intermediate that is reached before that rise's top. B3LYP-D4, with estimated thermal terms, judges which minima off the path are so reached. But where such a minimum seemed deep enough to raise the barrier, and its way in lay within about 30 kJ/mol of that top, ωB97M-V at 25 °C settles it for all methods. Every method's barrier is along the path that is lowest by ωB97M-V, which needn't be its own lowest. Rates are Eyring's, with no tunnelling or recrossing. The continuum is that of pure water at 25 °C at every temperature, which is a rough stand-in for a hot or concentrated bath, and its own entropy is counted in the energy. Bringing molecules together costs a gas's entropy here, so a barrier from the separate reactants probably grows too fast with temperature, by roughly 15 kJ/mol in 100 K, and these rates give no reliable activation energy."}, "known_errors": "These calculations missed their check against measurements, in every method. On 31 measured rates of molecules in water, ωB97M-V's barriers are 13 kJ/mol (17%) off on average, which is over a hundredfold in rate. It orders 49 of 53 clearly different pairs of molecules' rates rightly, but its differences are about as far off as the measured ones are large. Against 19 etch rates of Si, Ge and their compounds, each taken as one site's barrier, it's 27 kJ/mol (30%) off, and orders only 16 of 21 clear pairs rightly, so it doesn't predict selectivities. Its 22 activation energies are 30 kJ/mol (51%) too low on average. No molecule tested an oxidation, fluoride's attack on Si, or any bond of Si or Ge but Si–O, and nothing tested HfO₂, ZrO₂, a low-k film or any III–V compound but AlN. For Si–O bonds, ωB97M-V's barriers are 13 kJ/mol (19%) too high on average for four methylsiloxanes with H₃O⁺ and OH⁻, but 30 (30%) too low against six etch rates of silica. The continuum alone hydrates a small ion too weakly, so with few waters the separate reactants lie too high, by tens of kJ/mol where there are none, and the levels above them are too low. The barrier can still be much higher, with so little water to carry a proton or hydrate the group that leaves. Water's own path also runs in such a bath, so a barrier above water's doesn't mean that this etchant slows the step. In our own tests, three new searches in place of the one, with an earlier and less thorough way of following them up, moved 102 barriers by 4 kJ/mol (6%) on average, 13 of them by over 10, and by at most 26. Converging and vibrating the structures again in a triple-zeta basis on every atom moved 21 smaller cases' barriers by 1.2 kJ/mol (1.4%) on average, and by at most 4. The forces leave out the grid's response. Adding it, on a finer grid, moved 34 structures' free energies by 0.3 kJ/mol on average (0.4% of a typical barrier), and by at most 3.", "separate_reactants": {"about": "The zero of every level is the cluster alone at 1 mol/L, and the etchant together with its waters at 1 mol/L, each in the continuum.", "cluster": {"centre": "Si6", "centre's_charge": 1.98, "centre's_neighbours": [{"atoms": "Si6–O5", "group": "O(Si), which leaves", "length_ang": 1.624, "bond_order": 0.7, "charge": -1.03, "hydrogen_bonds_accepted": 0}, {"atoms": "Si6–O7", "group": "OH", "length_ang": 1.631, "bond_order": 0.75, "charge": -0.92, "hydrogen_bonds_accepted": 0, "angle_from_the_leaving_atom": 113}, {"atoms": "Si6–O8", "group": "OH", "length_ang": 1.633, "bond_order": 0.75, "charge": -0.92, "hydrogen_bonds_accepted": 0, "angle_from_the_leaving_atom": 106}, {"atoms": "Si6–O9", "group": "OH", "length_ang": 1.634, "bond_order": 0.76, "charge": -0.92, "hydrogen_bonds_accepted": 0, "angle_from_the_leaving_atom": 110}], "highest_filled_eV": -11.518, "lowest_empty_eV": 0.468}, "etchant_with_its_waters": {"molecules": "H₃O⁺ + H₂O", "highest_filled_eV": -13.067}}, "mechanism": "associative: the centre takes a new group, and the bond breaks afterwards", "lowest_path_found": [{"point": "the reactants' complex", "molecules": "Si₂H₆O₇ + H₃O⁺ + H₂O", "free_energy_at_25_C_kJ_per_mol": {"ωB97M-V": 22.7, "PBE0-D3(BJ)": 16.8, "r²SCAN-D4": 20.1, "LC-ωPBE-D3(BJ)": 24.4, "CCSD(T)": 21.9, "ωB97M-V in C-PCM": 16.1}, "energy_without_thermal_terms_by_ωB97M-V_kJ_per_mol": -42.9, "centre": "Si6", "centre's_charge": 1.98, "centre's_neighbours": [{"atoms": "Si6–O5", "group": "O(Si), which leaves", "length_ang": 1.621, "bond_order": 0.71, "charge": -1.02, "hydrogen_bonds_accepted": 0}, {"atoms": "Si6–O7", "group": "OH", "length_ang": 1.625, "bond_order": 0.77, "charge": -0.91, "hydrogen_bonds_accepted": 0, "angle_from_the_leaving_atom": 113}, {"atoms": "Si6–O8", "group": "OH", "length_ang": 1.656, "bond_order": 0.68, "charge": -0.86, "hydrogen_bonds_accepted": 1, "angle_from_the_leaving_atom": 103}, {"atoms": "Si6–O9", "group": "OH", "length_ang": 1.618, "bond_order": 0.8, "charge": -0.93, "hydrogen_bonds_accepted": 0, "angle_from_the_leaving_atom": 112}]}, {"point": "saddle 1", "what": "Between the two ends of its descents, Si6–O11 forms and H18 moves from O10 to O5.", "unstable_mode_per_cm": "428i", "that_mode_mostly_changes": ["O10–H18", "O5–H18"], "free_energy_at_25_C_kJ_per_mol": {"ωB97M-V": 71.2, "PBE0-D3(BJ)": 74.7, "r²SCAN-D4": 71.5, "LC-ωPBE-D3(BJ)": 73.5, "CCSD(T)": 76.1, "ωB97M-V in C-PCM": 64.1}, "energy_without_thermal_terms_by_ωB97M-V_kJ_per_mol": 16.1, "note": "By ωB97M-V, with the thermal terms, it lies under a neighbouring minimum, and so is no barrier from that side.", "centre": "Si6", "centre's_charge": 1.91, "centre's_neighbours": [{"atoms": "Si6–O5", "group": "OH(Si), which leaves", "length_ang": 1.79, "bond_order": 0.48, "charge": -0.9, "hydrogen_bonds_accepted": 0}, {"atoms": "Si6–O7", "group": "OH", "length_ang": 1.64, "bond_order": 0.75, "charge": -0.91, "hydrogen_bonds_accepted": 0, "angle_from_the_leaving_atom": 92}, {"atoms": "Si6–O8", "group": "OH", "length_ang": 1.644, "bond_order": 0.74, "charge": -0.91, "hydrogen_bonds_accepted": 0, "angle_from_the_leaving_atom": 97}, {"atoms": "Si6–O9", "group": "OH", "length_ang": 1.647, "bond_order": 0.73, "charge": -0.89, "hydrogen_bonds_accepted": 0, "angle_from_the_leaving_atom": 91}, {"atoms": "Si6–O11", "group": "OH₂", "length_ang": 2.033, "bond_order": 0.32, "charge": -0.68, "hydrogen_bonds_accepted": 0, "angle_from_the_leaving_atom": 179}], "other_changing_bonds": [{"atoms": "O5–H18", "length_ang": 1.179, "bond_order": 0.43}, {"atoms": "O10–H18", "length_ang": 1.24, "bond_order": 0.38}], "other_imaginary_modes_counted_as_real_per_cm": ["85i"]}, {"point": "intermediate 1", "what": "an adduct", "molecules": "Si₂H₉O₈⁺ + H₂O", "free_energy_at_25_C_kJ_per_mol": {"ωB97M-V": 73.9, "PBE0-D3(BJ)": 78.3, "r²SCAN-D4": 76.1, "LC-ωPBE-D3(BJ)": 76.7, "CCSD(T)": 77.6, "ωB97M-V in C-PCM": 64.7}, "energy_without_thermal_terms_by_ωB97M-V_kJ_per_mol": 14.4, "centre": "Si6", "centre's_charge": 1.91, "centre's_neighbours": [{"atoms": "Si6–O5", "group": "OH(Si), which leaves", "length_ang": 1.819, "bond_order": 0.45, "charge": -0.87, "hydrogen_bonds_accepted": 0}, {"atoms": "Si6–O7", "group": "OH", "length_ang": 1.642, "bond_order": 0.75, "charge": -0.91, "hydrogen_bonds_accepted": 0, "angle_from_the_leaving_atom": 96}, {"atoms": "Si6–O8", "group": "OH", "length_ang": 1.645, "bond_order": 0.73, "charge": -0.89, "hydrogen_bonds_accepted": 0, "angle_from_the_leaving_atom": 90}, {"atoms": "Si6–O9", "group": "OH", "length_ang": 1.639, "bond_order": 0.75, "charge": -0.91, "hydrogen_bonds_accepted": 0, "angle_from_the_leaving_atom": 91}, {"atoms": "Si6–O10", "group": "OH₂", "length_ang": 1.987, "bond_order": 0.34, "charge": -0.67, "hydrogen_bonds_accepted": 0, "angle_from_the_leaving_atom": 179}]}, {"point": "saddle 2", "what": "Between the two ends of its descents, Si6–O5 breaks and H20 moves from O10 to O11.", "unstable_mode_per_cm": "126i", "that_mode_mostly_changes": ["O5–Si6", "O11–H20"], "free_energy_at_25_C_kJ_per_mol": {"ωB97M-V": 83.0, "PBE0-D3(BJ)": 84.9, "r²SCAN-D4": 84.3, "LC-ωPBE-D3(BJ)": 85.9, "CCSD(T)": 87.4, "ωB97M-V in C-PCM": 73.3}, "energy_without_thermal_terms_by_ωB97M-V_kJ_per_mol": 28.5, "centre": "Si6", "centre's_charge": 1.93, "centre's_neighbours": [{"atoms": "Si6–O5", "group": "OH(Si), which leaves", "length_ang": 2.218, "bond_order": 0.22, "charge": -0.84, "hydrogen_bonds_accepted": 0}, {"atoms": "Si6–O7", "group": "OH", "length_ang": 1.644, "bond_order": 0.73, "charge": -0.88, "hydrogen_bonds_accepted": 1, "angle_from_the_leaving_atom": 83}, {"atoms": "Si6–O8", "group": "OH", "length_ang": 1.633, "bond_order": 0.76, "charge": -0.9, "hydrogen_bonds_accepted": 0, "angle_from_the_leaving_atom": 80}, {"atoms": "Si6–O9", "group": "OH", "length_ang": 1.628, "bond_order": 0.77, "charge": -0.9, "hydrogen_bonds_accepted": 0, "angle_from_the_leaving_atom": 86}, {"atoms": "Si6–O10", "group": "OH₂", "length_ang": 1.76, "bond_order": 0.52, "charge": -0.72, "hydrogen_bonds_accepted": 0, "angle_from_the_leaving_atom": 178}], "other_changing_bonds": [{"atoms": "O10–H20", "length_ang": 1.095, "bond_order": 0.53}, {"atoms": "O11–H20", "length_ang": 1.353, "bond_order": 0.29}], "other_imaginary_modes_counted_as_real_per_cm": ["7i"]}, {"point": "the products' complex", "molecules": "2 SiH₄O₄ + H₃O⁺", "free_energy_at_25_C_kJ_per_mol": {"ωB97M-V": 43.9, "PBE0-D3(BJ)": 38.2, "r²SCAN-D4": 41.5, "LC-ωPBE-D3(BJ)": 45.9, "CCSD(T)": 44.8, "ωB97M-V in C-PCM": 38.1}, "energy_without_thermal_terms_by_ωB97M-V_kJ_per_mol": -22.7, "centre": "Si6", "centre's_charge": 1.98, "centre's_neighbours": [{"atoms": "Si6–O5", "group": "OH(Si), which leaves", "length_ang": 3.57, "bond_order": 0, "charge": -0.88, "hydrogen_bonds_accepted": 1}, {"atoms": "Si6–O7", "group": "OH", "length_ang": 1.619, "bond_order": 0.79, "charge": -0.92, "hydrogen_bonds_accepted": 0}, {"atoms": "Si6–O8", "group": "OH", "length_ang": 1.641, "bond_order": 0.72, "charge": -0.88, "hydrogen_bonds_accepted": 1}, {"atoms": "Si6–O9", "group": "OH", "length_ang": 1.654, "bond_order": 0.68, "charge": -0.86, "hydrogen_bonds_accepted": 1}, {"atoms": "Si6–O11", "group": "OH", "length_ang": 1.623, "bond_order": 0.78, "charge": -0.91, "hydrogen_bonds_accepted": 0}]}], "barrier": {"at_25_C_kJ_per_mol": {"ωB97M-V": 83.0, "PBE0-D3(BJ)": 84.9, "r²SCAN-D4": 84.3, "LC-ωPBE-D3(BJ)": 85.9, "CCSD(T)": 87.4, "ωB97M-V in C-PCM": 73.3}, "range_over_the_methods_kJ_per_mol": 14.1, "that_range_as_percent_of_ωB97M-V's_barrier": 17, "by_ωB97M-V_it_runs": "from the separate reactants to saddle 2", "its_parts_by_ωB97M-V_kJ_per_mol": {"energy_in_a_vacuum": -55.3, "the_continuum": 83.8, "zero_point_energy": 10.3, "thermal_enthalpy": -1.6, "minus_T_times_entropy": 45.9}, "the_same_rise_by_the_structures'_B3LYP-D4_kJ_per_mol": 92.7}, "rates": [{"celsius": 25, "barrier_by_ωB97M-V_kJ_per_mol": 83.0, "log10_of_the_rate_per_second_with_1_mol_per_L_of_etchant": {"ωB97M-V": -1.8, "PBE0-D3(BJ)": -2.1, "r²SCAN-D4": -2.0, "LC-ωPBE-D3(BJ)": -2.3, "CCSD(T)": -2.5, "ωB97M-V in C-PCM": 0.0}, "log10_of_the_dilute_rate_constant_from_the_separate_reactants_by_ωB97M-V_L_per_mol_s": -1.8}, {"celsius": 80, "barrier_by_ωB97M-V_kJ_per_mol": 91.7, "log10_of_the_rate_per_second_with_1_mol_per_L_of_etchant": {"ωB97M-V": -0.7, "PBE0-D3(BJ)": -1.0, "r²SCAN-D4": -0.9, "LC-ωPBE-D3(BJ)": -1.1, "CCSD(T)": -1.3, "ωB97M-V in C-PCM": 0.7}}, {"celsius": 160, "barrier_by_ωB97M-V_kJ_per_mol": 104.3, "log10_of_the_rate_per_second_with_1_mol_per_L_of_etchant": {"ωB97M-V": 0.4, "PBE0-D3(BJ)": 0.2, "r²SCAN-D4": 0.2, "LC-ωPBE-D3(BJ)": 0.0, "CCSD(T)": -0.1, "ωB97M-V in C-PCM": 1.6}}], "net_reaction": {"about": "That bond's reaction with the neutral reagent, between separate molecules in the continuum with no explicit water, each at 1 mol/L but for water, which is pure. Against eight measured equilibria, ωB97M-V's net reactions are 28 kJ/mol (109%) too favourable for the four in which HF replaces a borate's OH, and 6 (47%) off on average for the rest.", "smiles": "O + O[Si](O)(O)O[Si](O)(O)O >> O[Si](O)(O)O + O[Si](O)(O)O", "free_energy_at_25_C_kJ_per_mol": {"ωB97M-V": 0.0, "PBE0-D3(BJ)": 0.2, "r²SCAN-D4": -0.7, "LC-ωPBE-D3(BJ)": 1.8, "CCSD(T)": 1.7, "ωB97M-V in C-PCM": 1.0}, "energy_without_thermal_terms_by_ωB97M-V_kJ_per_mol": 18.4}, "starts_in_the_search": 10196, "series": ["Si–OSi(OH)₃, with OH or F on the centre, in which what changes is the number of F groups on the centre", "Si(OH)–OSi(OH)₃, with OH or OSi(OH)₃ on the centre, in which what changes is the number of OSi(OH)₃ groups on the centre", "Si(OH)₃ bound to another Si through O, in which what changes is the group that leaves", "Si(OH)₃ bound to a glass's dopant through O, in which what changes is the group that leaves", "Si–OSi(OH)₃, with OH or CH₃ on the centre, in which what changes is the number of CH₃ groups on the centre", "M(OH)₃–OM(OH)₃, in which what changes is the element M", "M(OH)₃–OSi(OH)₃, in which what changes is the element M", "Si(OH)₃–OSi(OH)₃ with each etchant"], "structures_ang": {"the separate cluster": ["O -1.557 0.473 2.389", "Si -0.546 -0.387 1.442", "O -1.241 -1.705 0.764", "O 0.661 -0.760 2.476", "O -0.027 0.503 0.187", "Si 0.542 0.548 -1.333", "O -0.601 0.223 -2.450", "O 1.672 -0.627 -1.416", "O 1.112 2.045 -1.658", "H -2.380 0.815 2.008", "H -1.608 -2.391 1.341", "H 1.400 -1.299 2.157", "H -1.300 0.872 -2.620", "H 2.145 -0.771 -2.250", "H 1.728 2.463 -1.038"], "the reactants' complex": ["O -0.452 2.417 0.129", "Si 0.246 1.424 -0.942", "O -0.834 0.714 -1.977", "O 1.274 2.268 -1.875", "O 0.956 0.159 -0.221", "Si 1.084 -1.085 0.810", "O 2.606 -1.641 0.934", "O 0.220 -2.285 0.064", "O 0.523 -0.711 2.281", "O -1.405 1.207 2.370", "O -1.080 -1.828 -2.092", "H -0.855 2.034 0.949", "H -1.409 1.258 -2.539", "H 1.863 2.924 -1.472", "H 3.236 -1.188 1.515", "H 0.141 -3.163 0.471", "H -0.212 -0.051 2.371", "H -2.321 0.890 2.314", "H -1.374 1.762 3.167", "H -0.561 -2.108 -1.250", "H -0.622 -2.194 -2.872", "H -1.022 -0.803 -2.134"], "saddle 1": ["O 2.510 -0.411 1.109", "Si 1.534 0.868 0.866", "O 0.739 1.394 2.182", "O 2.411 2.087 0.248", "O 0.319 0.490 -0.218", "Si -0.969 -0.743 -0.067", "O -0.845 -1.144 -1.652", "O -2.163 0.273 0.430", "O -0.090 -1.575 1.050", "O 0.235 1.693 -2.315", "O -2.450 -2.129 0.074", "H 2.037 -1.248 1.268", "H 1.219 1.558 3.008", "H 3.074 1.911 -0.438", "H -1.541 -1.692 -2.041", "H -1.903 1.193 0.587", "H -0.499 -2.302 1.542", "H 0.301 1.085 -1.236", "H 0.642 2.575 -2.241", "H 0.741 1.216 -2.997", "H -3.076 -2.024 0.813", "H -2.225 -3.075 0.028"], "intermediate 1": ["O 1.890 -0.921 1.699", "Si 0.272 -1.033 1.658", "O -0.524 -0.102 2.725", "O -0.169 -2.579 1.868", "O -0.124 -0.594 0.083", "Si 0.101 1.006 -0.752", "O 1.411 0.554 -1.632", "O 0.303 1.731 0.711", "O -1.401 0.904 -1.399", "O 0.339 2.741 -1.692", "O -1.156 -2.299 -1.364", "H 2.360 -1.000 2.543", "H -0.475 0.854 2.545", "H -1.100 -2.808 2.016", "H 1.779 -0.324 -1.452", "H 0.623 2.643 0.758", "H -1.636 1.523 -2.105", "H 1.250 3.022 -1.889", "H -0.587 -1.358 -0.533", "H -0.147 3.529 -1.391", "H -2.125 -2.291 -1.282", "H -0.881 -3.199 -1.116"], "saddle 2": ["O 0.367 -3.307 -2.029", "Si 1.273 -2.274 -1.164", "O 2.483 -3.223 -0.637", "O 1.716 -0.977 -2.032", "O 0.439 -1.626 0.134", "Si -0.120 0.430 0.750", "O 1.268 0.814 -0.042", "O 0.074 -0.249 2.222", "O -1.479 0.193 -0.115", "O -0.632 2.040 1.244", "O -2.404 3.401 0.247", "H -0.405 -2.975 -2.511", "H 3.187 -2.842 -0.090", "H 1.711 -0.139 -1.517", "H 1.456 1.757 -0.177", "H -0.326 0.205 2.980", "H -1.615 -0.666 -0.540", "H -0.080 2.601 1.815", "H 0.211 -2.222 0.868", "H -1.430 2.628 0.779", "H -3.282 3.099 0.537", "H -2.412 3.330 -0.724"], "the products' complex": ["O 1.731 0.502 1.506", "Si 0.391 -0.233 2.140", "O 0.633 -0.285 3.745", "O 0.126 -1.724 1.569", "O -0.873 0.695 1.657", "Si -1.287 -0.364 -1.727", "O -2.332 0.054 -0.564", "O -0.346 -1.563 -1.122", "O -0.232 0.843 -2.137", "O 1.906 1.484 -0.868", "O -2.083 -0.742 -3.090", "H 2.611 0.266 1.842", "H 0.051 -0.814 4.312", "H -0.058 -1.809 0.604", "H -1.944 0.313 0.305", "H 0.377 -1.932 -1.655", "H -0.548 1.600 -2.658", "H 1.061 1.217 -1.386", "H 2.676 1.092 -1.320", "H 1.856 1.091 0.078", "H -2.847 -1.340 -3.062", "H -0.869 1.650 1.830"]}, "run_times": ["search by a learned potential (OrbMol-v2) plus a model of solvation, 2 runs (15 to 22 atoms): 152 to 1,304 s each on 16 vCPUs (AMD EPYC).", "convergence of saddles, with the descents to their ends, by B3LYP-D4 in C-PCM water, in PySCF, 3 runs (22 atoms): 374 to 850 s each on 8 vCPUs (AMD EPYC).", "relaxation of the lowest candidates by B3LYP-D4 in C-PCM water, in PySCF, 4 runs (15 to 22 atoms): 286 to 1,387 s each on 8 vCPUs (AMD EPYC, Intel Xeon).", "vibrations by B3LYP-D4 in C-PCM water, in PySCF, 6 runs (15 to 22 atoms): 172 to 582 s each on 16 vCPUs (AMD EPYC).", "search by a learned potential (OrbMol-v2) plus a model of solvation, 3 runs (3 to 9 atoms): 10 to 208 s each on 4 vCPUs (AMD EPYC).", "relaxation of the lowest candidates by B3LYP-D4 in C-PCM water, in PySCF, 3 runs (3 to 9 atoms): 15 to 57 s each on 4 vCPUs (AMD EPYC).", "vibrations by B3LYP-D4 in C-PCM water, in PySCF, 3 runs (3 to 9 atoms): 7 to 62 s each on 4 vCPUs (AMD EPYC).", "def2-TZVPD single points in PySCF, in four functionals in SMD water, and in ωB97M-V also in C-PCM and a vacuum, 9 runs (3 to 22 atoms): 18 to 596 s each on 4 vCPUs (AMD EPYC, Intel Xeon)."]}